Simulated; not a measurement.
{"formula": "Mo5Ge3", "space_group": "P6_3/mcm", "property": "relaxed structure and ground state", "method": {"name": "vdW-DF2", "program": "VASP 6.6.1", "in_general": "The crystal is relaxed with density functional theory in VASP, a plane-wave PAW code, using vdW-DF2, a nonlocal van der Waals functional, with spin. DFT starts from a learned potential's guess (PET-MAD or PET-OMat) where that lies near the starting structure, and from the starting structure too where the guess goes far. A few collinear magnetic orders are tried wherever a moment survives, and the relaxation keeps the starting symmetry unless such an order lowers it. All this is at 0 K, for perfectly ordered crystals, without zero-point energy, spin–orbit coupling or a Hubbard U. VASP gives the energies, forces and stresses, and our own optimiser moves the atoms and the cell, with the stress corrected for the finite cutoff."}, "values": {"volume_Å3_per_atom": 16.6, "density_g_per_cm3": 8.72, "formation_energy_eV_per_atom": 0.221, "band_gap_eV": 0.0, "magnetic_order": "none"}, "structure": {"cell": {"a": 7.622, "c": 5.28}, "sites": [["Mo", "4d", "1/3", "2/3", 0], ["Mo", "6g", 0.2261, 0, 0.25], ["Ge", "6g", 0.606, 0, 0.25]], "relaxed_in": "vdW-DF2", "starting_structure": "a calculated one from the Materials Project", "before_relaxation": {"space_group": "P6_3/mcm", "cell": {"a": 7.478, "c": 5.129}, "sites": [["Mo", "4d", "1/3", "2/3", 0], ["Mo", "6g", 0.2328, 0, 0.25], ["Ge", "6g", 0.6074, 0, 0.25]]}}, "notes_on_the_results": {"notes": ["Relaxed Mo₅Ge₃: space group P6_3/mcm, 16 atoms in the primitive cell, 16.60 Å³ per atom, 8.72 g/cm³", "Neighbours: Mo1 has 8 Mo (2 at 2.64 and 6 at 3.31 Å) and 6 Ge at 2.69 Å. Mo2 has 5 Ge (2 at 2.61, 1 at 2.90 and 2 at 2.93 Å) and 10 Mo (2 at 2.99, 4 at 3.15 and 4 at 3.31 Å). Ge has 9 Mo at 2.61 to 2.93 Å and 2 Ge at 3.09 Å.", "Formation energy: 0.221 eV per atom, from bcc Mo (space group Im-3m) and Ge (space group Fd-3m).", "Magnetism: no moments. No lower state came from starting with parallel or opposed spins.", "Band gap (vdW-DF2): none, so it is a metal. The density of states at the Fermi level, averaged over about 0.1 eV, is 1.10 per eV per atom."]}, "run_times": {"this_calculation": ["The learned potential PET-MAD, first guess at the structure, which DFT may not use (16 atoms): 16 s on 4 vCPUs (Intel Xeon).", "VASP, vdW-DF2 single point, 10 runs (16 atoms): from 68 s (150 k-points, light settings) to 7.2 min (150 k-points, spin-polarised, light settings) on 32 vCPUs, summing to 35 min.", "The learned potential PET-OMat, finite-difference Hessian to precondition DFT's relaxation, 2 runs (16 atoms): 18 to 19 s each on 4 vCPUs (AMD EPYC).", "VASP, vdW-DF2 relaxation, 2 runs (16 atoms): 6.3 min (96 k-points, 5 steps) and 7.7 min (216 k-points, 3 steps) on 32 vCPUs (Intel Xeon).", "VASP, vdW-DF2 single point with band energies (16 atoms, 200 k-points, bands at 68 k-points): 4.8 min on 32 vCPUs (AMD EPYC).", "Together these used 29 vCPU-hours."]}}